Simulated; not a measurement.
{"formula": "PtCuZnGa", "space_group": "F-43m", "property": "plasma frequency and Fermi velocity", "method": {"name": "r²SCAN", "program": "The DFT code and BoltzTraP2 26.3.1", "known_error": "In our tests on 28 metals, its plasma frequencies missed the measured ones by 13% in the median and were mostly too high, most of all in the magnets Fe and FeSn, at 1.7 and 2.6 times the measured."}, "notes": ["BoltzTraP2 interpolated the bands from 145 irreducible k-points. The sums over the Fermi surface are at 300 K, without spin–orbit coupling. The plasma frequency is Drude's, unscreened. All electrons are taken to have one mean free path λ, which isn't calculated. Correlations that make electrons heavier are left out."], "structure": {"cell": {"a": 6.033}, "sites": [["Pt", "4a", 0, 0, 0], ["Cu", "4b", 0.5, 0.5, 0.5], ["Zn", "4c", 0.25, 0.25, 0.25], ["Ga", "4d", 0.75, 0.75, 0.75]], "relaxed_in": "r²SCAN", "starting_structure": "a calculated one from the Open Quantum Materials Database"}, "values": {"plasma_frequency_eV": 8.54, "rms_fermi_velocity_1e5_m_per_s": 12.0, "resistivity_times_mean_free_path_1e-16_ohm_m2": 8.12}, "ground_state": {"method": "r²SCAN", "program": "dft", "energy_above_hull_meV_per_atom": 60, "magnetic_order": "none"}, "notes_on_the_results": {"notes": ["On their own k-mesh, these sums have 0.27 states per eV and atom at the Fermi level."]}, "run_times": {"this_property": ["r²SCAN single point with band energies, 3 runs (4 atoms, 9×9×9 k-mesh): from 7 s (bands at 56 k-points) to 13 s (bands at 320 k-points) on 4 vCPUs (AMD EPYC), summing to 30 s.", "BoltzTraP2, band interpolation and Boltzmann transport, 2 runs (4 atoms, 3 bands): 9 s (56 irreducible k-points) and 10 s (145 irreducible k-points) on 4 vCPUs (AMD EPYC).", "Together these used 3.3 vCPU-minutes."]}}